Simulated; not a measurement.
{"formula": "Li4Mn3HfS8", "space_group": "R-3m", "property": "plasma frequency and Fermi velocity", "method": {"name": "r²SCAN", "program": "The DFT code and BoltzTraP2 26.3.1", "known_error": "In our tests on 28 metals, its plasma frequencies missed the measured ones by 13% in the median and were mostly too high, most of all in the magnets Fe and FeSn, at 1.7 and 2.6 times the measured."}, "notes": ["BoltzTraP2 interpolated the bands from 205 irreducible k-points. The sums over the Fermi surface are at 300 K, without spin–orbit coupling, averaged over magnetic domains. The plasma frequency is Drude's, unscreened. All electrons are taken to have one mean free path λ, which isn't calculated. Correlations that make electrons heavier are left out.", "These are the figures of the magnetic order that is given, and can change much with that order.", "The remaining notes are on the crystal's structure and ground state.", "Without a U, r²SCAN can turn an insulating sulfide or selenide with moments into a metal, as r²SCAN did GaV₄S₈ in our tests, though most such metals had no gap in HSE06 either.", "r²SCAN can give a metal moments that are too large, or that the real one lacks, and can choose the wrong order."], "caution": "The crystal's structure or ground state is in some doubt; see the notes after the results.", "structure": {"cell": {"a": 7.205, "c": 18.143}, "sites": [["Li", "3a", 0, 0, 0], ["Li", "9e", 0.5, 0, 0], ["Mn", "9d", 0.5, 0, 0.5], ["Hf", "3b", 0, 0, 0.5], ["S", "6c", 0, 0, 0.2391], ["S", "18h", 0.1668, 0.8332, 0.0867]], "relaxed_in": "r²SCAN", "starting_structure": "a calculated one from the Alexandria database"}, "values": {"plasma_frequency_eV": 1.53, "rms_fermi_velocity_1e5_m_per_s": 2.15, "resistivity_times_mean_free_path_1e-16_ohm_m2": 49.7, "lowest_plasma_frequency_eV": 1.14, "highest_plasma_frequency_eV": 1.69, "resistivity_times_mean_free_path_along_best_axis_1e-16_ohm_m2": 42.1, "resistivity_times_mean_free_path_along_worst_axis_1e-16_ohm_m2": 77.7, "spin_polarisation_of_current_percent": -3}, "ground_state": {"method": "r²SCAN", "program": "dft", "energy_above_hull_meV_per_atom": 28, "magnetic_order": "ferrimagnetic", "kind_of_order_is_decided_in_this_method": false}, "notes_on_the_results": {"notes": ["The plasma frequency is 1.69 eV in the ab plane and 1.14 along c, with a root mean square of 1.53.", "The resistivity times λ is 42.1 × 10⁻¹⁶ Ω m² in the ab plane and 77.7 along c, with a harmonic mean of 49.7.", "The mean plasma frequency is 1.07 eV for the majority spin and 1.10 eV for the minority spin, which add in squares. In these sums the two spins have 0.20 and 0.13 states per eV and atom, with root-mean-square velocities of 1.91 and 2.49 × 10⁵ m/s. With one relaxation time, the current's spin polarisation is 3%, in favour of the minority spin.", "The remaining notes are on the crystal's structure and ground state.", "The magnetic order is undecided, since most of the net moment is that of Mn spins, alone or in chains or layers, on which the other spins' couplings largely cancel, and no order was obtained that differs only in that these alternate.", "In its magnetic order, a distortion strains the crystal by up to 1.6% and shifts atoms by up to 0.10 Å, which is averaged out in the structure that is given.", "The ground state's Fermi level lies about 0.5 eV below a gap of about 0.5 eV, with 2 holes between them for every 16 atoms."]}, "run_times": {"this_property": ["r²SCAN single point with band energies, 3 runs (16 atoms, 810 k-points, spin-polarised): from 72 s (bands at 205 k-points) to 1.9 min (bands at 320 k-points) on 16 vCPUs (Intel Xeon), summing to 4.6 min.", "BoltzTraP2, band interpolation and Boltzmann transport, 2 runs (16 atoms, 6 bands): 4 s (86 irreducible k-points) and 4 s (205 irreducible k-points) on 4 vCPUs (AMD EPYC).", "Together these used 74 vCPU-minutes."]}}